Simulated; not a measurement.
{"material": "amorphous SiO₂/largely crystalline HfO₂ with an oxide layer of 50% Sm and 50% Te", "family": "dipole layers between amorphous silica and largely crystalline hafnia", "design": {"dopant": "Sm", "codopant": "Te", "share": 50}, "added_cations_1e14_per_cm2": {"Sm": 3.63, "Te": 3.63}, "method": "Learned potentials made this structure. NEP89 quenched the two films, and PET-MAD relaxed them, and then, with every mass set to 25 u, melted the middle of the stack at 5000 K, held it at 3200 K for 4.5 ps, cooled it to 1400 K in 9 ps and then to 100 K, and relaxed it. r²SCAN in our DFT code at 500 eV (PAW, Γ point, dipole correction) then relaxed it for up to 12 steps, towards 0.12 eV/Å. Atoms tagged 0 stayed where the potentials put them, and those tagged 2 moved as one body. The undoped stacks' and crystalline oxides' values were calculated beforehand in our DFT code, with the same PAW files. A threshold shift is the vacuum step of a blank, which is the same stack with a layer of HfO₂, less this stack's. The learned potential is poor for open 4f shells, so it melted Y in place of Sm, and only the DFT relaxation tells the two apart. There Sm is trivalent, with its 4f electrons held in the core, so their levels are left out of the gap.", "check_against_measurements": "This method missed its check: for six elements, differences between mean shifts were 0.32 V off, where 0.25 was allowed and predicting no change gives 0.44. That supports a large change's direction, and not its size. The other quantities are unchecked. No measured shift was compared for Sm. No measured shift was compared for Te.", "limits": "There is no silicon channel, gate metal or fixed charge, and the layer was put at the interface by hand. The potentials have no explicit long-range electrostatics. PET-MAD's energies favour large dipoles more than r²SCAN's do, so it probably exaggerates differences between layers. The slab's free faces can set its gap. The melt's height is fixed by an assumed volume for each oxide, which the added thickness mostly repeats.", "note": "This is one small glass. Its step scatters from glass to glass by 0.6 to 1.2 V, depending on the layer, so only the mean of many is a prediction. A state's shares are as our DFT code divides it among the atoms, and another division would give other shares.", "caution": "Some of these results are doubtful; see the notes after them.", "zero_of_the_shifts": "The blank only adds HfO₂ to HfO₂, which should shift nothing, yet its vacuum step lies 0.26 ± 0.05 V from that of the stack with no layer, for an unknown cause. So the zero of these shifts is unsure by about that much, and those from the blank were mostly more negative than the measured ones.", "threshold_shift_of_all_cells_V": {"mean": -0.492, "standard_error": 0.078, "cells": 128, "mean_from_the_stack_with_no_layer": -0.228}, "r2SCAN": {"vacuum_step_hafnia_less_silica_eV": -1.594, "slab_gap_eV": 3.976, "highest_filled_state_shares": {"O": 0.93, "Si": 0.0, "Hf": 0.01, "Te": 0.0, "Sm": 0.06}, "lowest_empty_state_shares": {"O": 0.45, "Si": 0.01, "Hf": 0.06, "Te": 0.45, "Sm": 0.02}, "threshold_shift_V": -0.066, "largest_force_left_eV_per_angstrom": 2.731, "dopants": {"Sm": {"effective_coordination_number": 5.27, "oxygen_bond_angstrom": 2.325, "share_of_its_oxygens_on_Si": 0.16, "share_of_its_oxygens_on_Hf": 0.63}, "Te": {"effective_coordination_number": 3.17, "oxygen_bond_angstrom": 1.895, "share_of_its_oxygens_on_Si": 0.23, "share_of_its_oxygens_on_Hf": 0.54}}, "Si_O_Si_bridges": 46, "oxygens_on_one_Si": 5, "O_O_bonds": 0}, "structure_from_the_learned_potentials": {"cell_angstrom": [10.5, 10.5, 30.0], "elements": "O O O O O O Si O O O O Si O Si O O O O O O Si Si O O O Si O O Si Si O O Si O O O Si Si O O O Si O Si O Si O O O O O Si Si Si O O Si Si O Si O Si O Si O O O Si O O O Si O Hf Hf O O Hf O Hf Hf O O Hf O O Hf O O O O O Hf Hf Hf O O O O O O Hf O Hf O O O Hf O Hf O Hf Hf Hf O O Hf O O O O O O Hf O O O O O O O O Hf O O O Hf Hf O O Hf Hf O O Te Te O Sm O O Sm O Te O O O Sm O O O Sm O O Te O O", "tags": "0111001010010010101010111001010000101100101101000110011100100100110111011222112211222222211111112221222212221112211111212111122211211221212221111111111111111111111111", "positions_angstrom": [[5.513, 0.102, 5.646], [9.592, 0.554, 9.814], [0.761, 5.851, 13.221], [6.431, 6.983, 10.294], [1.048, 9.253, 6.409], [4.401, 6.578, 8.534], [4.294, 3.452, 9.722], [0.268, 1.223, 5.604], [5.583, 1.068, 12.608], [9.171, 1.807, 7.59], [7.974, 6.078, 5.476], [4.185, 1.805, 12.197], [6.774, 4.021, 6.455], [9.333, 6.546, 8.218], [8.158, 1.052, 11.938], [2.059, 8.61, 8.723], [9.363, 9.25, 11.609], [5.366, 3.629, 8.536], [9.079, 6.723, 9.825], [2.837, 3.448, 9.096], [5.198, 7.625, 9.461], [8.251, 4.642, 6.255], [4.629, 4.633, 10.813], [8.165, 7.072, 12.305], [4.132, 3.234, 12.987], [6.03, 10.327, 8.66], [4.247, 4.987, 6.492], [6.383, 0.206, 10.177], [10.263, 1.562, 8.743], [2.442, 8.345, 10.288], [8.074, 7.434, 7.663], [4.642, 2.486, 6.237], [9.298, 1.867, 5.97], [9.106, 3.44, 5.533], [0.343, 0.822, 12.252], [2.879, 0.58, 6.144], [6.709, 0.29, 11.749], [1.786, 5.736, 11.984], [4.71, 0.629, 8.119], [7.489, 8.835, 5.549], [2.937, 0.955, 12.699], [4.408, 0.924, 6.529], [1.798, 7.038, 11.02], [1.689, 10.409, 12.539], [7.22, 0.104, 7.606], [4.429, 4.741, 12.416], [5.75, 8.758, 8.422], [9.016, 5.047, 7.644], [2.831, 7.26, 6.588], [1.705, 4.276, 11.297], [1.953, 9.623, 11.141], [1.318, 0.357, 6.525], [1.547, 7.996, 7.315], [1.373, 4.002, 9.671], [3.268, 5.782, 12.782], [0.79, 5.29, 9.066], [7.268, 7.373, 6.23], [4.265, 6.544, 6.912], [6.833, 9.307, 12.368], [5.257, 3.793, 6.923], [1.049, 0.831, 8.062], [8.296, 8.641, 12.66], [5.643, 7.14, 6.269], [7.098, 10.354, 5.994], [4.366, 2.087, 10.621], [4.077, 8.256, 10.453], [0.276, 7.023, 7.598], [9.562, 0.346, 11.394], [5.883, 5.143, 13.085], [0.299, 2.776, 9.632], [8.124, 0.929, 5.332], [7.865, 6.449, 10.824], [0.554, 7.589, 18.802], [0.45, 1.941, 24.237], [0.451, 7.196, 24.235], [5.704, 3.094, 24.659], [0.532, 2.249, 18.732], [7.511, 6.065, 20.588], [9.205, 8.345, 24.66], [9.202, 9.781, 23.131], [0.436, 6.28, 20.603], [7.43, 9.797, 19.075], [2.196, 8.343, 24.661], [7.45, 7.197, 24.24], [7.45, 0.692, 22.651], [3.95, 0.691, 22.649], [2.201, 4.53, 23.138], [5.701, 8.345, 24.668], [9.201, 5.903, 24.609], [2.174, 7.348, 20.775], [5.526, 2.078, 20.572], [2.186, 10.045, 20.986], [5.818, 3.561, 19.224], [2.056, 3.691, 19.212], [7.482, 0.881, 20.462], [9.263, 10.04, 20.913], [7.454, 3.418, 22.844], [3.951, 5.943, 22.653], [0.454, 5.934, 22.656], [5.406, 8.827, 17.102], [0.452, 3.408, 22.846], [3.95, 7.194, 24.24], [5.698, 0.654, 24.605], [2.2, 9.778, 23.13], [2.307, 9.136, 17.031], [0.451, 8.658, 22.837], [2.204, 5.901, 24.61], [5.702, 4.534, 23.134], [3.074, 1.13, 16.412], [3.949, 0.842, 20.64], [2.407, 3.587, 17.235], [5.7, 9.782, 23.136], [9.205, 4.532, 23.137], [2.246, 8.781, 19.246], [5.668, 10.036, 20.976], [2.371, 2.106, 20.449], [3.97, 6.149, 20.504], [3.952, 4.595, 19.187], [2.199, 3.09, 24.667], [9.236, 4.842, 20.99], [3.951, 3.416, 22.849], [9.446, 9.804, 16.931], [3.607, 7.512, 15.235], [5.531, 8.888, 19.133], [0.495, 5.018, 18.988], [9.2, 0.651, 24.604], [3.952, 8.665, 22.851], [0.45, 0.684, 22.652], [8.565, 7.461, 17.812], [0.339, 2.164, 15.403], [7.45, 5.944, 22.656], [8.521, 4.316, 13.84], [0.448, 0.996, 20.501], [9.201, 3.093, 24.664], [5.699, 5.903, 24.608], [3.871, 7.56, 18.999], [7.451, 1.948, 24.233], [9.322, 8.927, 19.089], [7.45, 8.665, 22.849], [2.2, 0.649, 24.602], [3.95, 1.944, 24.234], [10.289, 6.192, 17.309], [2.133, 4.842, 20.983], [0.538, 10.147, 18.976], [3.75, 2.846, 16.181], [7.277, 3.858, 12.603], [7.319, 4.894, 18.984], [1.483, 7.395, 14.616], [3.907, 10.162, 19.036], [1.17, 5.724, 16.02], [9.139, 3.504, 18.959], [5.922, 7.299, 20.343], [3.934, 9.205, 15.931], [9.114, 7.369, 20.467], [1.586, 9.461, 13.824], [9.373, 4.519, 16.889], [10.442, 4.126, 14.938], [7.377, 2.204, 18.923], [8.782, 9.103, 14.12], [7.826, 4.817, 11.061], [0.854, 0.767, 16.806], [9.225, 2.009, 20.682], [5.722, 4.822, 21.026], [8.387, 8.528, 15.993], [5.098, 2.776, 17.484], [9.885, 7.407, 15.637]]}, "structure_after_r2SCAN": {"cell_angstrom": [10.5, 10.5, 30.0], "elements": "O O O O O O Si O O O O Si O Si O O O O O O Si Si O O O Si O O Si Si O O Si O O O Si Si O O O Si O Si O Si O O O O O Si Si Si O O Si Si O Si O Si O Si O O O Si O O O Si O Hf Hf O O Hf O Hf Hf O O Hf O O Hf O O O O O Hf Hf Hf O O O O O O Hf O Hf O O O Hf O Hf O Hf Hf Hf O O Hf O O O O O O Hf O O O O O O O O Hf O O O Hf Hf O O Hf Hf O O Te Te O Sm O O Sm O Te O O O Sm O O O Sm O O Te O O", "tags": "0111001010010010101010111001010000101100101101000110011100100100110111011222112211222222211111112221222212221112211111212111122211211221212221111111111111111111111111", "positions_angstrom": [[5.513, 0.102, 5.646], [9.571, 0.629, 9.832], [0.579, 5.837, 12.797], [6.443, 6.992, 10.274], [1.048, 9.253, 6.409], [4.401, 6.578, 8.534], [4.308, 3.474, 9.722], [0.268, 1.223, 5.604], [5.499, 1.026, 12.621], [9.171, 1.807, 7.59], [7.974, 6.078, 5.476], [4.178, 1.894, 12.205], [6.774, 4.021, 6.455], [9.333, 6.546, 8.218], [8.087, 1.076, 11.954], [2.059, 8.61, 8.723], [9.304, 9.29, 11.553], [5.366, 3.629, 8.536], [9.103, 6.704, 9.812], [2.837, 3.448, 9.096], [5.201, 7.634, 9.46], [8.251, 4.642, 6.255], [4.624, 4.682, 10.763], [8.176, 7.084, 12.283], [4.228, 3.321, 12.992], [6.03, 10.327, 8.66], [4.247, 4.987, 6.492], [6.364, 0.183, 10.188], [10.263, 1.562, 8.743], [2.466, 8.465, 10.298], [8.074, 7.434, 7.663], [4.642, 2.486, 6.237], [9.298, 1.867, 5.97], [9.106, 3.44, 5.533], [0.284, 0.889, 12.203], [2.879, 0.58, 6.144], [6.653, 0.276, 11.772], [1.61, 5.668, 11.564], [4.71, 0.629, 8.119], [7.489, 8.835, 5.549], [2.857, 1.156, 12.689], [4.408, 0.924, 6.529], [1.822, 7.271, 11.142], [1.682, 10.572, 12.45], [7.22, 0.104, 7.606], [4.381, 4.835, 12.358], [5.75, 8.758, 8.422], [9.016, 5.047, 7.644], [2.831, 7.26, 6.588], [1.805, 3.902, 11.512], [2.031, 9.811, 11.068], [1.318, 0.357, 6.525], [1.547, 7.996, 7.315], [1.47, 3.884, 9.889], [3.134, 5.798, 12.56], [1.097, 5.506, 9.921], [7.268, 7.373, 6.23], [4.265, 6.544, 6.912], [6.821, 9.309, 12.416], [5.257, 3.793, 6.923], [1.049, 0.831, 8.062], [8.3, 8.647, 12.651], [5.643, 7.14, 6.269], [7.098, 10.354, 5.994], [4.399, 2.128, 10.628], [4.098, 8.321, 10.431], [0.276, 7.023, 7.598], [9.484, 0.386, 11.399], [5.836, 5.294, 13.005], [0.25, 2.903, 9.48], [8.124, 0.929, 5.332], [7.872, 6.456, 10.816], [1.049, 7.46, 18.544], [0.923, 1.779, 23.975], [0.924, 7.034, 23.974], [6.176, 2.932, 24.397], [1.027, 2.184, 18.637], [7.991, 5.889, 20.31], [9.677, 8.184, 24.398], [9.674, 9.619, 22.87], [0.909, 6.126, 20.334], [7.879, 9.573, 18.86], [2.668, 8.182, 24.4], [7.923, 7.036, 23.978], [7.923, 0.53, 22.389], [4.422, 0.53, 22.387], [2.673, 4.368, 22.877], [6.174, 8.184, 24.406], [9.674, 5.742, 24.347], [2.635, 7.203, 20.524], [6.033, 1.897, 20.424], [2.656, 9.894, 20.7], [6.245, 3.366, 19.055], [2.55, 3.535, 18.976], [7.946, 0.705, 20.196], [9.756, 9.844, 20.648], [7.927, 3.256, 22.582], [4.423, 5.781, 22.392], [0.926, 5.773, 22.394], [5.902, 8.512, 16.853], [0.925, 3.247, 22.584], [4.423, 7.032, 23.978], [6.17, 0.492, 24.344], [2.672, 9.617, 22.868], [2.833, 8.797, 16.747], [0.923, 8.497, 22.575], [2.676, 5.74, 24.348], [6.175, 4.373, 22.872], [3.282, 0.966, 16.238], [4.435, 0.672, 20.365], [2.84, 3.523, 16.971], [6.173, 9.62, 22.874], [9.677, 4.37, 22.876], [2.722, 8.629, 18.976], [6.112, 9.839, 20.724], [2.909, 1.956, 20.213], [4.444, 6.002, 20.261], [4.446, 4.481, 18.942], [2.671, 2.929, 24.405], [9.705, 4.67, 20.7], [4.424, 3.255, 22.588], [9.588, 9.544, 16.739], [4.166, 7.666, 14.579], [5.995, 8.694, 18.895], [1.043, 4.918, 18.686], [9.672, 0.489, 24.342], [4.424, 8.504, 22.589], [0.923, 0.523, 22.39], [9.135, 7.138, 17.624], [0.591, 2.047, 15.115], [7.922, 5.782, 22.394], [8.395, 4.281, 13.867], [0.93, 0.838, 20.216], [9.674, 2.932, 24.402], [6.172, 5.742, 24.346], [4.334, 7.396, 18.772], [7.924, 1.786, 23.971], [9.793, 8.75, 18.835], [7.922, 8.504, 22.587], [2.672, 0.487, 24.34], [4.422, 1.782, 23.973], [10.986, 6.071, 16.96], [2.603, 4.682, 20.736], [0.985, 10.01, 18.637], [4.144, 2.59, 16.095], [7.178, 3.947, 12.577], [7.69, 4.72, 18.716], [1.915, 7.292, 14.051], [4.397, 9.984, 18.75], [1.702, 5.606, 15.516], [9.593, 3.352, 18.597], [6.388, 7.118, 20.112], [4.461, 9.097, 15.732], [9.595, 7.192, 20.23], [1.607, 9.587, 13.704], [9.908, 4.504, 16.558], [10.681, 4.045, 14.466], [7.782, 1.998, 18.657], [8.852, 9.084, 14.087], [7.836, 4.829, 11.041], [1.076, 0.26, 16.055], [9.664, 1.798, 20.404], [6.198, 4.644, 20.794], [8.711, 8.105, 15.846], [5.294, 2.349, 17.555], [10.39, 7.352, 15.37]]}, "notes_on_the_results": {"known_limit": "Where our DFT code holds a lanthanide's 4f shell in the core, it uses pslibrary's PAW files with an added f projector. That projector was set by agreement with VASP, so a repeat in VASP isn't wholly independent. "}, "run_times": ["melt and quench of 2 cells with the learned potential PET-MAD, 64 runs (166 atoms): 2,149 to 7,914 s each on 4 vCPUs (AMD EPYC, Intel Xeon).", "r²SCAN relaxation in our DFT code, 128 runs (166 atoms): 129 to 959 s each on 16 vCPUs (AMD EPYC, Intel Xeon).", "HSE06 single point in our DFT code, 4 runs (166 atoms): 522 to 1,186 s each on 16 vCPUs (AMD EPYC, Intel Xeon)."]}